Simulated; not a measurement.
{"material": "amorphous Ho₀.₈Ta₀.₂O₁.₇ on GaN", "family": "amorphous insulators on GaN and silicon carbide", "design": {"channel": "GaN", "host": "Ho", "guest": "Ta", "share": 0.2, "nitrogen": 0}, "what": "one periodic stack of amorphous Ho₀.₈Ta₀.₂O₁.₇ and GaN(0001), with two interfaces", "formula": "Ga120Ho32Ta8H18N120O77", "method": "Quenched from the melt with the learned potential PET-MAD, and partly relaxed in r²SCAN (our DFT code) with the channel's inner planes held. The barriers use this stack's line-up, HSE06 edges for the channel, and dielectric-dependent PBE0 edges for the vibrating glass. The channel is two mirrored halves, whose backs are capped with hydrogen and face each other across a gap.", "check_against_measurements": {"summary": "Barriers for holes were compared with 18 photoemission values from three groups, mostly of simple oxides on GaN. A change of insulator within one group's values was 0.63 eV off, against 1.03 eV for predicting no change, but among the metal oxides alone it was hardly better than predicting no change. Barriers for electrons failed the same check (1.6 eV off, no better than no change), and oxynitrides, the interface's own dipole and the other properties are unchecked.", "properties": {"barrier for holes": {"bar": "missed, with an error in a change of 0.63 eV, where 0.5 was allowed and predicting no change gives 1.03", "least_change_taken_as_resolved": "0.65 eV"}}, "failed": {"barrier for electrons": "an error in a change of 1.63 eV, against a bar of 0.50 and 1.60 for predicting no change"}}, "caveats": ["The learned potential treated Ho as Y. DFT has Ho with its 4f shell in the core, so the edges leave out any 4f levels.", "The hybrid's gaps of these glasses can miss those of real films by about 2 eV either way. Silica's is 9.9 eV against a measured 8.9 (Afanas'ev and Stesmans, 2000), and MgO's barriers on GaN are 2.3 eV for holes and 0.1 for electrons, against a measured 1.2 and 2.8 (Supardan and colleagues, 2019)."], "caution": "Some of these results are doubtful; see the notes after them.", "quench_ps": 13.8, "barriers_ev": {"electrons": 2.467, "holes": 0.241}, "r2scan_gap_at_one_k_point_ev": 2.091, "largest_force_left_ev_angstrom": 0.097, "structure_from_learned_potential": {"lattice_angstrom": [[9.567, 5.524, 0.0], [-9.567, 5.524, 0.0], [0.0, 0.0, 46.949]], "sites_fractional": [["Ga", 0.9985, 0.4937, 0.5986], ["Ga", 0.1678, 0.8325, 0.5904], ["Ga", 0.0049, 0.9983, 0.5979], ["Ga", 0.1696, 0.3304, 0.5992], ["Ga", 0.3408, 0.6656, 0.5994], ["Ga", 0.3355, 0.172, 0.5973], ["Ga", 0.5034, 0.5004, 0.5977], ["Ga", 0.6709, 0.8325, 0.6017], ["Ga", 0.4977, 0.9975, 0.5992], ["Ga", 0.6696, 0.3341, 0.596], ["Ga", 0.8349, 0.6631, 0.5975], ["Ga", 0.8354, 0.1666, 0.5904], ["N", 0.1698, 0.664, 0.5856], ["N", 0.3339, 0.0016, 0.5835], ["N", 0.1661, 0.165, 0.5834], ["N", 0.3338, 0.498, 0.5843], ["N", 0.5051, 0.8339, 0.5856], ["N", 0.5039, 0.3355, 0.583], ["N", 0.672, 0.6704, 0.5844], ["N", 0.8352, 0.9977, 0.5853], ["N", 0.6655, 0.1625, 0.5836], ["N", 0.8379, 0.4995, 0.5831], ["N", 0.0001, 0.8306, 0.583], ["N", 0.0038, 0.3322, 0.5832], ["Ga", 0.1674, 0.6645, 0.5422], ["Ga", 0.3351, 0.0022, 0.5416], ["Ga", 0.1667, 0.167, 0.5424], ["Ga", 0.3335, 0.4995, 0.5428], ["Ga", 0.5013, 0.8333, 0.5435], ["Ga", 0.5003, 0.3344, 0.542], ["Ga", 0.667, 0.6673, 0.5429], ["Ga", 0.8328, 0.9971, 0.5422], ["Ga", 0.6649, 0.1661, 0.5415], ["Ga", 0.834, 0.5003, 0.5421], ["Ga", 0.9984, 0.8328, 0.5413], ["Ga", 0.0025, 0.3347, 0.5415], ["N", 0.0, 0.5, 0.5287], ["N", 0.1667, 0.8333, 0.5287], ["N", 0.0, 0.0, 0.5287], ["N", 0.1667, 0.3333, 0.5287], ["N", 0.3333, 0.6667, 0.5287], ["N", 0.3333, 0.1667, 0.5287], ["N", 0.5, 0.5, 0.5287], ["N", 0.6667, 0.8333, 0.5287], ["N", 0.5, 0.0, 0.5287], ["N", 0.6667, 0.3333, 0.5287], ["N", 0.8333, 0.6667, 0.5287], ["N", 0.8333, 0.1667, 0.5287], ["Ga", 0.0, 0.5, 0.487], ["Ga", 0.1667, 0.8333, 0.487], ["Ga", 0.0, 0.0, 0.487], ["Ga", 0.1667, 0.3333, 0.487], ["Ga", 0.3333, 0.6667, 0.487], ["Ga", 0.3333, 0.1667, 0.487], ["Ga", 0.5, 0.5, 0.487], ["Ga", 0.6667, 0.8333, 0.487], ["Ga", 0.5, 0.0, 0.487], ["Ga", 0.6667, 0.3333, 0.487], ["Ga", 0.8333, 0.6667, 0.487], ["Ga", 0.8333, 0.1667, 0.487], ["N", 0.1667, 0.6667, 0.4733], ["N", 0.3333, 1.0, 0.4733], ["N", 0.1667, 0.1667, 0.4733], ["N", 0.3333, 0.5, 0.4733], ["N", 0.5, 0.8333, 0.4733], ["N", 0.5, 0.3333, 0.4733], ["N", 0.6667, 0.6667, 0.4733], ["N", 0.8333, 1.0, 0.4733], ["N", 0.6667, 0.1667, 0.4733], ["N", 0.8333, 0.5, 0.4733], ["N", 0.0, 0.8333, 0.4733], ["N", 1.0, 0.3333, 0.4733], ["Ga", 0.1667, 0.6667, 0.4317], ["Ga", 0.3333, 1.0, 0.4317], ["Ga", 0.1667, 0.1667, 0.4317], ["Ga", 0.3333, 0.5, 0.4317], ["Ga", 0.5, 0.8333, 0.4317], ["Ga", 0.5, 0.3333, 0.4317], ["Ga", 0.6667, 0.6667, 0.4317], ["Ga", 0.8333, 1.0, 0.4317], ["Ga", 0.6667, 0.1667, 0.4317], ["Ga", 0.8333, 0.5, 0.4317], ["Ga", 0.0, 0.8333, 0.4317], ["Ga", 1.0, 0.3333, 0.4317], ["N", 0.0, 0.5, 0.418], ["N", 0.1667, 0.8333, 0.418], ["N", 0.0, 0.0, 0.418], ["N", 0.1667, 0.3333, 0.418], ["N", 0.3333, 0.6667, 0.418], ["N", 0.3333, 0.1667, 0.418], ["N", 0.5, 0.5, 0.418], ["N", 0.6667, 0.8333, 0.418], ["N", 0.5, 0.0, 0.418], ["N", 0.6667, 0.3333, 0.418], ["N", 0.8333, 0.6667, 0.418], ["N", 0.8333, 0.1667, 0.418], ["Ga", 0.0, 0.5, 0.3763], ["Ga", 0.1667, 0.8333, 0.3763], ["Ga", 0.0, 0.0, 0.3763], ["Ga", 0.1667, 0.3333, 0.3763], ["Ga", 0.3333, 0.6667, 0.3763], ["Ga", 0.3333, 0.1667, 0.3763], ["Ga", 0.5, 0.5, 0.3763], ["Ga", 0.6667, 0.8333, 0.3763], ["Ga", 0.5, 0.0, 0.3763], ["Ga", 0.6667, 0.3333, 0.3763], ["Ga", 0.8333, 0.6667, 0.3763], ["Ga", 0.8333, 0.1667, 0.3763], ["N", 0.1667, 0.6667, 0.3627], ["N", 0.3333, 1.0, 0.3627], ["N", 0.1667, 0.1667, 0.3627], ["N", 0.3333, 0.5, 0.3627], ["N", 0.5, 0.8333, 0.3627], ["N", 0.5, 0.3333, 0.3627], ["N", 0.6667, 0.6667, 0.3627], ["N", 0.8333, 1.0, 0.3627], ["N", 0.6667, 0.1667, 0.3627], ["N", 0.8333, 0.5, 0.3627], ["N", 0.0, 0.8333, 0.3627], ["N", 1.0, 0.3333, 0.3627], ["H", 0.3333, 1.0, 0.341], ["H", 0.1667, 0.1667, 0.341], ["H", 0.3333, 0.5, 0.341], ["H", 0.5, 0.8333, 0.341], ["H", 0.6667, 0.6667, 0.341], ["H", 0.6667, 0.1667, 0.341], ["H", 0.8333, 0.5, 0.341], ["H", 0.0, 0.8333, 0.341], ["H", 1.0, 0.3333, 0.341], ["Ga", 0.9987, 0.4998, 0.9997], ["Ga", 0.1633, 0.832, 0.0002], ["Ga", 0.0021, 0.9984, 0.9996], ["Ga", 0.1636, 0.3332, 0.9998], ["Ga", 0.3324, 0.6716, 0.9985], ["Ga", 0.3327, 0.1661, 0.0073], ["Ga", 0.4963, 0.4991, 0.9989], ["Ga", 0.6669, 0.8333, 0.0086], ["Ga", 0.4991, 0.0048, 0.9988], ["Ga", 0.6713, 0.3387, 0.0006], ["Ga", 0.8324, 0.6679, 0.9966], ["Ga", 0.824, 0.1553, 0.9985], ["N", 0.1664, 0.6664, 0.0136], ["N", 0.332, 0.9988, 0.0147], ["N", 0.166, 0.1675, 0.0143], ["N", 0.3314, 0.5028, 0.013], ["N", 0.5001, 0.8375, 0.0136], ["N", 0.5002, 0.3349, 0.0138], ["N", 0.6645, 0.6636, 0.0135], ["N", 0.8363, 0.9989, 0.015], ["N", 0.6659, 0.1678, 0.0135], ["N", 0.836, 0.5066, 0.0137], ["N", 0.9961, 0.8309, 0.0137], ["N", 0.9922, 0.327, 0.0125], ["Ga", 0.1664, 0.6662, 0.055], ["Ga", 0.3331, 0.9981, 0.0562], ["Ga", 0.1651, 0.1669, 0.0561], ["Ga", 0.3331, 0.5007, 0.0546], ["Ga", 0.4976, 0.8336, 0.0559], ["Ga", 0.5018, 0.335, 0.056], ["Ga", 0.6673, 0.6641, 0.0558], ["Ga", 0.8359, 0.0023, 0.0564], ["Ga", 0.667, 0.1668, 0.0549], ["Ga", 0.8348, 0.5019, 0.0549], ["Ga", 0.9989, 0.8323, 0.0548], ["Ga", 0.9985, 0.3327, 0.0545], ["N", 0.0, 0.5, 0.069], ["N", 0.1667, 0.8333, 0.069], ["N", 0.0, 0.0, 0.069], ["N", 0.1667, 0.3333, 0.069], ["N", 0.3333, 0.6667, 0.069], ["N", 0.3333, 0.1667, 0.069], ["N", 0.5, 0.5, 0.069], ["N", 0.6667, 0.8333, 0.069], ["N", 0.5, 0.0, 0.069], ["N", 0.6667, 0.3333, 0.069], ["N", 0.8333, 0.6667, 0.069], ["N", 0.8333, 0.1667, 0.069], ["Ga", 0.0, 0.5, 0.1106], ["Ga", 0.1667, 0.8333, 0.1106], ["Ga", 0.0, 0.0, 0.1106], ["Ga", 0.1667, 0.3333, 0.1106], ["Ga", 0.3333, 0.6667, 0.1106], ["Ga", 0.3333, 0.1667, 0.1106], ["Ga", 0.5, 0.5, 0.1106], ["Ga", 0.6667, 0.8333, 0.1106], ["Ga", 0.5, 0.0, 0.1106], ["Ga", 0.6667, 0.3333, 0.1106], ["Ga", 0.8333, 0.6667, 0.1106], ["Ga", 0.8333, 0.1667, 0.1106], ["N", 0.1667, 0.6667, 0.1243], ["N", 0.3333, 1.0, 0.1243], ["N", 0.1667, 0.1667, 0.1243], ["N", 0.3333, 0.5, 0.1243], ["N", 0.5, 0.8333, 0.1243], ["N", 0.5, 0.3333, 0.1243], ["N", 0.6667, 0.6667, 0.1243], ["N", 0.8333, 1.0, 0.1243], ["N", 0.6667, 0.1667, 0.1243], ["N", 0.8333, 0.5, 0.1243], ["N", 0.0, 0.8333, 0.1243], ["N", 1.0, 0.3333, 0.1243], ["Ga", 0.1667, 0.6667, 0.166], ["Ga", 0.3333, 1.0, 0.166], ["Ga", 0.1667, 0.1667, 0.166], ["Ga", 0.3333, 0.5, 0.166], ["Ga", 0.5, 0.8333, 0.166], ["Ga", 0.5, 0.3333, 0.166], ["Ga", 0.6667, 0.6667, 0.166], ["Ga", 0.8333, 1.0, 0.166], ["Ga", 0.6667, 0.1667, 0.166], ["Ga", 0.8333, 0.5, 0.166], ["Ga", 0.0, 0.8333, 0.166], ["Ga", 1.0, 0.3333, 0.166], ["N", 0.0, 0.5, 0.1796], ["N", 0.1667, 0.8333, 0.1796], ["N", 0.0, 0.0, 0.1796], ["N", 0.1667, 0.3333, 0.1796], ["N", 0.3333, 0.6667, 0.1796], ["N", 0.3333, 0.1667, 0.1796], ["N", 0.5, 0.5, 0.1796], ["N", 0.6667, 0.8333, 0.1796], ["N", 0.5, 0.0, 0.1796], ["N", 0.6667, 0.3333, 0.1796], ["N", 0.8333, 0.6667, 0.1796], ["N", 0.8333, 0.1667, 0.1796], ["Ga", 0.0, 0.5, 0.2213], ["Ga", 0.1667, 0.8333, 0.2213], ["Ga", 0.0, 0.0, 0.2213], ["Ga", 0.1667, 0.3333, 0.2213], ["Ga", 0.3333, 0.6667, 0.2213], ["Ga", 0.3333, 0.1667, 0.2213], ["Ga", 0.5, 0.5, 0.2213], ["Ga", 0.6667, 0.8333, 0.2213], ["Ga", 0.5, 0.0, 0.2213], ["Ga", 0.6667, 0.3333, 0.2213], ["Ga", 0.8333, 0.6667, 0.2213], ["Ga", 0.8333, 0.1667, 0.2213], ["N", 0.1667, 0.6667, 0.2349], ["N", 0.3333, 1.0, 0.2349], ["N", 0.1667, 0.1667, 0.2349], ["N", 0.3333, 0.5, 0.2349], ["N", 0.5, 0.8333, 0.2349], ["N", 0.5, 0.3333, 0.2349], ["N", 0.6667, 0.6667, 0.2349], ["N", 0.8333, 1.0, 0.2349], ["N", 0.6667, 0.1667, 0.2349], ["N", 0.8333, 0.5, 0.2349], ["N", 0.0, 0.8333, 0.2349], ["N", 1.0, 0.3333, 0.2349], ["H", 0.3333, 1.0, 0.2566], ["H", 0.1667, 0.1667, 0.2566], ["H", 0.3333, 0.5, 0.2566], ["H", 0.5, 0.8333, 0.2566], ["H", 0.6667, 0.6667, 0.2566], ["H", 0.6667, 0.1667, 0.2566], ["H", 0.8333, 0.5, 0.2566], ["H", 0.0, 0.8333, 0.2566], ["H", 1.0, 0.3333, 0.2566], ["Ho", 0.6445, 0.5149, 0.7899], ["O", 0.161, 0.9576, 0.8484], ["O", 0.5799, 0.9958, 0.9083], ["O", 0.52, 0.5362, 0.6357], ["Ho", 0.9639, 0.8004, 0.7827], ["Ho", 0.9276, 0.4688, 0.7969], ["O", 0.4919, 0.4744, 0.749], ["O", 0.4888, 0.0148, 0.9606], ["Ta", 0.7602, 0.0377, 0.7554], ["O", 0.1603, 0.3213, 0.6378], ["O", 0.0094, 0.5077, 0.9606], ["O", 0.6661, 0.6785, 0.6873], ["O", 0.7572, 0.3675, 0.8299], ["O", 0.8577, 0.6596, 0.6362], ["Ho", 0.9779, 0.9934, 0.869], ["O", 0.0979, 0.6928, 0.9134], ["O", 0.5565, 0.651, 0.8107], ["O", 0.1483, 0.6743, 0.6754], ["O", 0.2997, 0.0481, 0.6808], ["Ho", 0.3431, 0.1925, 0.8926], ["O", 0.1663, 0.8482, 0.9622], ["O", 0.8318, 0.4872, 0.9053], ["O", 0.5853, 0.0454, 0.7623], ["O", 0.5884, 0.8004, 0.8612], ["O", 0.4488, 0.1293, 0.8563], ["O", 0.3761, 0.0105, 0.8048], ["O", 0.9968, 0.1727, 0.8462], ["Ho", 0.8768, 0.8113, 0.6674], ["O", 0.4733, 0.0044, 0.6369], ["Ho", 0.0338, 0.2408, 0.7217], ["Ho", 0.6597, 0.1918, 0.9343], ["O", 0.1445, 0.4699, 0.9064], ["O", 0.1491, 0.9432, 0.7561], ["O", 0.7799, 0.0843, 0.9613], ["Ta", 0.137, 0.804, 0.8739], ["O", 0.5661, 0.0791, 0.691], ["O", 0.9561, 0.1322, 0.6821], ["Ho", 0.3204, 0.8565, 0.9317], ["O", 0.466, 0.2861, 0.802], ["O", 0.2196, 0.9682, 0.9076], ["O", 0.5026, 0.8028, 0.6855], ["O", 0.8187, 0.6808, 0.9576], ["O", 0.6494, 0.3695, 0.6944], ["Ta", 0.5156, 0.6581, 0.6636], ["Ho", 0.6263, 0.1838, 0.8036], ["Ho", 0.6896, 0.558, 0.7212], ["O", 0.4951, 0.4966, 0.9602], ["O", 0.3554, 0.666, 0.6389], ["Ho", 0.3529, 0.8665, 0.6737], ["O", 0.3506, 0.6975, 0.9596], ["O", 0.0125, 0.9753, 0.6361], ["O", 0.9558, 0.7839, 0.8849], ["O", 0.6808, 0.3318, 0.6343], ["O", 0.3158, 0.8177, 0.8802], ["O", 0.6451, 0.569, 0.876], ["Ho", 0.3485, 0.9033, 0.7643], ["O", 0.5091, 0.6909, 0.9129], ["Ho", 0.0736, 0.6483, 0.7204], ["Ho", 0.3258, 0.2545, 0.7629], ["Ho", 0.6503, 0.4866, 0.9309], ["O", 0.3545, 0.7011, 0.7668], ["Ta", 0.4993, 0.6063, 0.8768], ["O", 0.3414, 0.2015, 0.6351], ["O", 0.9592, 0.1027, 0.7586], ["O", 0.8578, 0.9532, 0.9108], ["O", 0.534, 0.2725, 0.9153], ["O", 0.8911, 0.631, 0.6989], ["O", 0.0521, 0.6436, 0.8518], ["O", 0.1623, 0.329, 0.9612], ["O", 0.6899, 0.3618, 0.9626], ["Ho", 0.1652, 0.3527, 0.8675], ["Ho", 0.3511, 0.5563, 0.7337], ["O", 0.2651, 0.8551, 0.7194], ["Ho", 0.6276, 0.2211, 0.7292], ["Ho", 0.8405, 0.49, 0.6614], ["Ho", 0.1709, 0.4967, 0.6638], ["O", 0.6293, 0.9944, 0.825], ["O", 0.2958, 0.2561, 0.8506], ["Ho", 0.3127, 0.5583, 0.8026], ["O", 0.7832, 0.6778, 0.7591], ["O", 0.1251, 0.1767, 0.8982], ["Ho", 0.7138, 0.0097, 0.686], ["O", 0.8486, 0.8771, 0.8308], ["O", 0.4021, 0.1276, 0.74], ["Ta", 0.9921, 0.4882, 0.9216], ["O", 0.3697, 0.5184, 0.6867], ["O", 0.7114, 0.3802, 0.7659], ["O", 0.7145, 0.9136, 0.7257], ["O", 0.2131, 0.1942, 0.7181], ["Ho", 0.1555, 0.1466, 0.6625], ["O", 0.8467, 0.6241, 0.8124], ["O", 0.809, 0.1854, 0.7245], ["Ho", 0.026, 0.2171, 0.8011], ["Ho", 0.8226, 0.5504, 0.8582], ["Ta", 0.2101, 0.0111, 0.718], ["Ho", 0.6676, 0.8917, 0.931], ["Ho", 0.5067, 0.2005, 0.6615], ["O", 0.7238, 0.8987, 0.7834], ["Ho", 0.3242, 0.508, 0.9373], ["O", 0.3814, 0.4311, 0.8983], ["O", 0.2272, 0.3899, 0.7684], ["O", 0.127, 0.4719, 0.7145], ["Ta", 0.6725, 0.8429, 0.8216], ["O", 0.0997, 0.4344, 0.8161], ["O", 0.1819, 0.1291, 0.7997], ["Ho", 0.5127, 0.9698, 0.8646], ["O", 0.6858, 0.8368, 0.6418], ["O", 0.8387, 0.2258, 0.7868], ["O", 0.8844, 0.2839, 0.92], ["O", 0.0503, 0.6597, 0.769], ["Ho", 0.995, 0.1672, 0.9342], ["O", 0.9893, 0.4588, 0.6367], ["O", 0.009, 0.0082, 0.9613], ["Ho", 0.0053, 0.8436, 0.9332], ["O", 0.35, 0.5458, 0.8501], ["O", 0.0392, 0.929, 0.6985], ["Ta", 0.3185, 0.1309, 0.8257]]}, "structure_after_r2scan": {"lattice_angstrom": [[9.567, 5.524, 0.0], [-9.567, 5.524, 0.0], [0.0, 0.0, 46.949]], "sites_fractional": [["Ga", 0.9989, 0.4943, 0.599], ["Ga", 0.168, 0.8335, 0.591], ["Ga", 0.0053, 0.9994, 0.5979], ["Ga", 0.1703, 0.3314, 0.5997], ["Ga", 0.3405, 0.6659, 0.5994], ["Ga", 0.3355, 0.1725, 0.5981], ["Ga", 0.5032, 0.5009, 0.5982], ["Ga", 0.6717, 0.8327, 0.6013], ["Ga", 0.4978, 0.9986, 0.5998], ["Ga", 0.6698, 0.3347, 0.5969], ["Ga", 0.835, 0.6632, 0.5978], ["Ga", 0.8363, 0.1676, 0.5911], ["N", 0.1698, 0.6648, 0.5855], ["N", 0.3341, 0.0025, 0.5836], ["N", 0.1668, 0.1662, 0.5835], ["N", 0.3343, 0.4988, 0.5843], ["N", 0.5052, 0.835, 0.5857], ["N", 0.5043, 0.3362, 0.5835], ["N", 0.6721, 0.6699, 0.5843], ["N", 0.8358, 0.9987, 0.5849], ["N", 0.6663, 0.1637, 0.584], ["N", 0.8379, 0.4995, 0.5833], ["N", 0.0001, 0.831, 0.5831], ["N", 0.0043, 0.3329, 0.5834], ["Ga", 0.1674, 0.6646, 0.5425], ["Ga", 0.335, 0.0024, 0.542], ["Ga", 0.167, 0.1674, 0.5427], ["Ga", 0.3335, 0.4994, 0.5431], ["Ga", 0.5012, 0.8335, 0.5437], ["Ga", 0.5004, 0.3345, 0.5425], ["Ga", 0.667, 0.6671, 0.5431], ["Ga", 0.8329, 0.9975, 0.5424], ["Ga", 0.665, 0.1663, 0.5421], ["Ga", 0.834, 0.5002, 0.5425], ["Ga", 0.9984, 0.8327, 0.5416], ["Ga", 0.0026, 0.3348, 0.542], ["N", 0.0, 0.5, 0.5287], ["N", 0.1667, 0.8333, 0.5287], ["N", 0.0, 0.0, 0.5287], ["N", 0.1667, 0.3333, 0.5287], ["N", 0.3333, 0.6667, 0.5287], ["N", 0.3333, 0.1667, 0.5287], ["N", 0.5, 0.5, 0.5287], ["N", 0.6667, 0.8333, 0.5287], ["N", 0.5, 0.0, 0.5287], ["N", 0.6667, 0.3333, 0.5287], ["N", 0.8333, 0.6667, 0.5287], ["N", 0.8333, 0.1667, 0.5287], ["Ga", 0.0, 0.5, 0.487], ["Ga", 0.1667, 0.8333, 0.487], ["Ga", 0.0, 0.0, 0.487], ["Ga", 0.1667, 0.3333, 0.487], ["Ga", 0.3333, 0.6667, 0.487], ["Ga", 0.3333, 0.1667, 0.487], ["Ga", 0.5, 0.5, 0.487], ["Ga", 0.6667, 0.8333, 0.487], ["Ga", 0.5, 0.0, 0.487], ["Ga", 0.6667, 0.3333, 0.487], ["Ga", 0.8333, 0.6667, 0.487], ["Ga", 0.8333, 0.1667, 0.487], ["N", 0.1667, 0.6667, 0.4733], ["N", 0.3333, 1.0, 0.4733], ["N", 0.1667, 0.1667, 0.4733], ["N", 0.3333, 0.5, 0.4733], ["N", 0.5, 0.8333, 0.4733], ["N", 0.5, 0.3333, 0.4733], ["N", 0.6667, 0.6667, 0.4733], ["N", 0.8333, 1.0, 0.4733], ["N", 0.6667, 0.1667, 0.4733], ["N", 0.8333, 0.5, 0.4733], ["N", 0.0, 0.8333, 0.4733], ["N", 1.0, 0.3333, 0.4733], ["Ga", 0.1667, 0.6667, 0.4317], ["Ga", 0.3333, 1.0, 0.4317], ["Ga", 0.1667, 0.1667, 0.4317], ["Ga", 0.3333, 0.5, 0.4317], ["Ga", 0.5, 0.8333, 0.4317], ["Ga", 0.5, 0.3333, 0.4317], ["Ga", 0.6667, 0.6667, 0.4317], ["Ga", 0.8333, 1.0, 0.4317], ["Ga", 0.6667, 0.1667, 0.4317], ["Ga", 0.8333, 0.5, 0.4317], ["Ga", 0.0, 0.8333, 0.4317], ["Ga", 1.0, 0.3333, 0.4317], ["N", 0.0, 0.5, 0.418], ["N", 0.1667, 0.8333, 0.418], ["N", 0.0, 0.0, 0.418], ["N", 0.1667, 0.3333, 0.418], ["N", 0.3333, 0.6667, 0.418], ["N", 0.3333, 0.1667, 0.418], ["N", 0.5, 0.5, 0.418], ["N", 0.6667, 0.8333, 0.418], ["N", 0.5, 0.0, 0.418], ["N", 0.6667, 0.3333, 0.418], ["N", 0.8333, 0.6667, 0.418], ["N", 0.8333, 0.1667, 0.418], ["Ga", 0.0, 0.5, 0.3763], ["Ga", 0.1667, 0.8333, 0.3763], ["Ga", 0.0, 0.0, 0.3763], ["Ga", 0.1667, 0.3333, 0.3763], ["Ga", 0.3333, 0.6667, 0.3763], ["Ga", 0.3333, 0.1667, 0.3763], ["Ga", 0.5, 0.5, 0.3763], ["Ga", 0.6667, 0.8333, 0.3763], ["Ga", 0.5, 0.0, 0.3763], ["Ga", 0.6667, 0.3333, 0.3763], ["Ga", 0.8333, 0.6667, 0.3763], ["Ga", 0.8333, 0.1667, 0.3763], ["N", 0.1667, 0.6667, 0.3627], ["N", 0.3333, 1.0, 0.3627], ["N", 0.1667, 0.1667, 0.3627], ["N", 0.3333, 0.5, 0.3627], ["N", 0.5, 0.8333, 0.3627], ["N", 0.5, 0.3333, 0.3627], ["N", 0.6667, 0.6667, 0.3627], ["N", 0.8333, 1.0, 0.3627], ["N", 0.6667, 0.1667, 0.3627], ["N", 0.8333, 0.5, 0.3627], ["N", 0.0, 0.8333, 0.3627], ["N", 1.0, 0.3333, 0.3627], ["H", 0.3333, 1.0, 0.341], ["H", 0.1667, 0.1667, 0.341], ["H", 0.3333, 0.5, 0.341], ["H", 0.5, 0.8333, 0.341], ["H", 0.6667, 0.6667, 0.341], ["H", 0.6667, 0.1667, 0.341], ["H", 0.8333, 0.5, 0.341], ["H", 0.0, 0.8333, 0.341], ["H", 1.0, 0.3333, 0.341], ["Ga", 0.9979, 0.4987, 0.9995], ["Ga", 0.1627, 0.8313, 0.0001], ["Ga", 0.0012, 0.9982, 0.9993], ["Ga", 0.1628, 0.3323, 0.9989], ["Ga", 0.3329, 0.6714, 0.9972], ["Ga", 0.3326, 0.1656, 0.0067], ["Ga", 0.4946, 0.4973, 0.9988], ["Ga", 0.6669, 0.8343, 0.0076], ["Ga", 0.4976, 0.0047, 0.9984], ["Ga", 0.6707, 0.3377, 0.0004], ["Ga", 0.8319, 0.667, 0.9967], ["Ga", 0.8218, 0.153, 0.9979], ["N", 0.1668, 0.6655, 0.0133], ["N", 0.3307, 0.9982, 0.0147], ["N", 0.1661, 0.1675, 0.0139], ["N", 0.3302, 0.5023, 0.0126], ["N", 0.4994, 0.8372, 0.0131], ["N", 0.5, 0.3342, 0.0139], ["N", 0.6634, 0.6637, 0.0131], ["N", 0.8361, 0.9988, 0.0149], ["N", 0.6651, 0.167, 0.0134], ["N", 0.8355, 0.5055, 0.0136], ["N", 0.9956, 0.8308, 0.0136], ["N", 0.9912, 0.3256, 0.0121], ["Ga", 0.1666, 0.6661, 0.0546], ["Ga", 0.3329, 0.9982, 0.056], ["Ga", 0.1652, 0.167, 0.0557], ["Ga", 0.3326, 0.5007, 0.0542], ["Ga", 0.4975, 0.8335, 0.0554], ["Ga", 0.5016, 0.3348, 0.0558], ["Ga", 0.6671, 0.6644, 0.0553], ["Ga", 0.8357, 0.0021, 0.0562], ["Ga", 0.6669, 0.1668, 0.0547], ["Ga", 0.8347, 0.5018, 0.0548], ["Ga", 0.9988, 0.8324, 0.0546], ["Ga", 0.9982, 0.3322, 0.0541], ["N", 0.0, 0.5, 0.069], ["N", 0.1667, 0.8333, 0.069], ["N", 0.0, 0.0, 0.069], ["N", 0.1667, 0.3333, 0.069], ["N", 0.3333, 0.6667, 0.069], ["N", 0.3333, 0.1667, 0.069], ["N", 0.5, 0.5, 0.069], ["N", 0.6667, 0.8333, 0.069], ["N", 0.5, 0.0, 0.069], ["N", 0.6667, 0.3333, 0.069], ["N", 0.8333, 0.6667, 0.069], ["N", 0.8333, 0.1667, 0.069], ["Ga", 0.0, 0.5, 0.1106], ["Ga", 0.1667, 0.8333, 0.1106], ["Ga", 0.0, 0.0, 0.1106], ["Ga", 0.1667, 0.3333, 0.1106], ["Ga", 0.3333, 0.6667, 0.1106], ["Ga", 0.3333, 0.1667, 0.1106], ["Ga", 0.5, 0.5, 0.1106], ["Ga", 0.6667, 0.8333, 0.1106], ["Ga", 0.5, 0.0, 0.1106], ["Ga", 0.6667, 0.3333, 0.1106], ["Ga", 0.8333, 0.6667, 0.1106], ["Ga", 0.8333, 0.1667, 0.1106], ["N", 0.1667, 0.6667, 0.1243], ["N", 0.3333, 1.0, 0.1243], ["N", 0.1667, 0.1667, 0.1243], ["N", 0.3333, 0.5, 0.1243], ["N", 0.5, 0.8333, 0.1243], ["N", 0.5, 0.3333, 0.1243], ["N", 0.6667, 0.6667, 0.1243], ["N", 0.8333, 1.0, 0.1243], ["N", 0.6667, 0.1667, 0.1243], ["N", 0.8333, 0.5, 0.1243], ["N", 0.0, 0.8333, 0.1243], ["N", 1.0, 0.3333, 0.1243], ["Ga", 0.1667, 0.6667, 0.166], ["Ga", 0.3333, 1.0, 0.166], ["Ga", 0.1667, 0.1667, 0.166], ["Ga", 0.3333, 0.5, 0.166], ["Ga", 0.5, 0.8333, 0.166], ["Ga", 0.5, 0.3333, 0.166], ["Ga", 0.6667, 0.6667, 0.166], ["Ga", 0.8333, 1.0, 0.166], ["Ga", 0.6667, 0.1667, 0.166], ["Ga", 0.8333, 0.5, 0.166], ["Ga", 0.0, 0.8333, 0.166], ["Ga", 1.0, 0.3333, 0.166], ["N", 0.0, 0.5, 0.1796], ["N", 0.1667, 0.8333, 0.1796], ["N", 0.0, 0.0, 0.1796], ["N", 0.1667, 0.3333, 0.1796], ["N", 0.3333, 0.6667, 0.1796], ["N", 0.3333, 0.1667, 0.1796], ["N", 0.5, 0.5, 0.1796], ["N", 0.6667, 0.8333, 0.1796], ["N", 0.5, 0.0, 0.1796], ["N", 0.6667, 0.3333, 0.1796], ["N", 0.8333, 0.6667, 0.1796], ["N", 0.8333, 0.1667, 0.1796], ["Ga", 0.0, 0.5, 0.2213], ["Ga", 0.1667, 0.8333, 0.2213], ["Ga", 0.0, 0.0, 0.2213], ["Ga", 0.1667, 0.3333, 0.2213], ["Ga", 0.3333, 0.6667, 0.2213], ["Ga", 0.3333, 0.1667, 0.2213], ["Ga", 0.5, 0.5, 0.2213], ["Ga", 0.6667, 0.8333, 0.2213], ["Ga", 0.5, 0.0, 0.2213], ["Ga", 0.6667, 0.3333, 0.2213], ["Ga", 0.8333, 0.6667, 0.2213], ["Ga", 0.8333, 0.1667, 0.2213], ["N", 0.1667, 0.6667, 0.2349], ["N", 0.3333, 1.0, 0.2349], ["N", 0.1667, 0.1667, 0.2349], ["N", 0.3333, 0.5, 0.2349], ["N", 0.5, 0.8333, 0.2349], ["N", 0.5, 0.3333, 0.2349], ["N", 0.6667, 0.6667, 0.2349], ["N", 0.8333, 1.0, 0.2349], ["N", 0.6667, 0.1667, 0.2349], ["N", 0.8333, 0.5, 0.2349], ["N", 0.0, 0.8333, 0.2349], ["N", 1.0, 0.3333, 0.2349], ["H", 0.3333, 1.0, 0.2566], ["H", 0.1667, 0.1667, 0.2566], ["H", 0.3333, 0.5, 0.2566], ["H", 0.5, 0.8333, 0.2566], ["H", 0.6667, 0.6667, 0.2566], ["H", 0.6667, 0.1667, 0.2566], ["H", 0.8333, 0.5, 0.2566], ["H", 0.0, 0.8333, 0.2566], ["H", 1.0, 0.3333, 0.2566], ["Ho", 0.6276, 0.5079, 0.7891], ["O", 0.1478, 0.9508, 0.8491], ["O", 0.563, 0.9836, 0.909], ["O", 0.5186, 0.5401, 0.6358], ["Ho", 0.9538, 0.7774, 0.7817], ["Ho", 0.9045, 0.4502, 0.7955], ["O", 0.487, 0.4657, 0.7478], ["O", 0.4802, 0.0177, 0.9606], ["Ta", 0.757, 0.0409, 0.7572], ["O", 0.1603, 0.3241, 0.6381], ["O", 0.006, 0.5042, 0.9607], ["O", 0.6674, 0.6849, 0.687], ["O", 0.7514, 0.3482, 0.8316], ["O", 0.8589, 0.66, 0.6363], ["Ho", 0.9667, 0.987, 0.8692], ["O", 0.0927, 0.6889, 0.9141], ["O", 0.5394, 0.6477, 0.8082], ["O", 0.1494, 0.6763, 0.6754], ["O", 0.2963, 0.0514, 0.6809], ["Ho", 0.3359, 0.1851, 0.8922], ["O", 0.1639, 0.8447, 0.9622], ["O", 0.825, 0.4839, 0.9052], ["O", 0.5762, 0.0429, 0.7623], ["O", 0.5645, 0.7872, 0.861], ["O", 0.4369, 0.1194, 0.8559], ["O", 0.359, 0.0002, 0.804], ["O", 0.9903, 0.1671, 0.846], ["Ho", 0.8737, 0.8134, 0.6665], ["O", 0.4703, 0.0106, 0.6371], ["Ho", 0.0249, 0.2426, 0.721], ["Ho", 0.6495, 0.1858, 0.9337], ["O", 0.1361, 0.4616, 0.9067], ["O", 0.1312, 0.9254, 0.7542], ["O", 0.7707, 0.0746, 0.9614], ["Ta", 0.1246, 0.7983, 0.8746], ["O", 0.5585, 0.0823, 0.6919], ["O", 0.9515, 0.1409, 0.6812], ["Ho", 0.3163, 0.8561, 0.9311], ["O", 0.454, 0.2781, 0.8021], ["O", 0.2175, 0.966, 0.9086], ["O", 0.5091, 0.8174, 0.6827], ["O", 0.8177, 0.6758, 0.9578], ["O", 0.6494, 0.3712, 0.6951], ["Ta", 0.5164, 0.6659, 0.6634], ["Ho", 0.6103, 0.175, 0.8043], ["Ho", 0.6849, 0.5601, 0.7199], ["O", 0.4875, 0.4857, 0.9603], ["O", 0.3524, 0.666, 0.6387], ["Ho", 0.3518, 0.8736, 0.6743], ["O", 0.3558, 0.6965, 0.9582], ["O", 0.0132, 0.978, 0.6359], ["O", 0.9507, 0.7858, 0.8876], ["O", 0.6803, 0.3353, 0.6352], ["O", 0.305, 0.8123, 0.8801], ["O", 0.6248, 0.5483, 0.8666], ["Ho", 0.3455, 0.9043, 0.7631], ["O", 0.5293, 0.6722, 0.9131], ["Ho", 0.0741, 0.6488, 0.7201], ["Ho", 0.3169, 0.2525, 0.7632], ["Ho", 0.6473, 0.4827, 0.932], ["O", 0.3404, 0.6979, 0.765], ["Ta", 0.49, 0.5928, 0.8746], ["O", 0.3393, 0.2042, 0.6356], ["O", 0.9577, 0.1125, 0.7581], ["O", 0.848, 0.9568, 0.9101], ["O", 0.5292, 0.2718, 0.9149], ["O", 0.8907, 0.6338, 0.6989], ["O", 0.0384, 0.6392, 0.8526], ["O", 0.1601, 0.3264, 0.9604], ["O", 0.6853, 0.357, 0.9624], ["Ho", 0.1582, 0.3419, 0.8683], ["Ho", 0.3432, 0.5489, 0.7349], ["O", 0.2608, 0.8567, 0.7186], ["Ho", 0.6181, 0.2201, 0.7303], ["Ho", 0.8425, 0.493, 0.6619], ["Ho", 0.1724, 0.4998, 0.6644], ["O", 0.6084, 0.9815, 0.8246], ["O", 0.2829, 0.2449, 0.851], ["Ho", 0.2944, 0.5607, 0.8027], ["O", 0.7706, 0.6665, 0.7589], ["O", 0.1169, 0.1681, 0.8987], ["Ho", 0.7126, 0.0196, 0.6879], ["O", 0.8248, 0.8596, 0.8345], ["O", 0.3904, 0.124, 0.7404], ["Ta", 0.9855, 0.4841, 0.9216], ["O", 0.3729, 0.5307, 0.6875], ["O", 0.696, 0.3633, 0.769], ["O", 0.7098, 0.9195, 0.7265], ["O", 0.2045, 0.1947, 0.7188], ["Ho", 0.1508, 0.1464, 0.6629], ["O", 0.8304, 0.6038, 0.8115], ["O", 0.8022, 0.1894, 0.725], ["Ho", 0.019, 0.2156, 0.8014], ["Ho", 0.809, 0.5293, 0.8569], ["Ta", 0.2018, 0.0112, 0.7179], ["Ho", 0.6578, 0.8828, 0.93], ["Ho", 0.5052, 0.205, 0.6624], ["O", 0.7333, 0.9052, 0.785], ["Ho", 0.3233, 0.5027, 0.9363], ["O", 0.3683, 0.4211, 0.897], ["O", 0.2295, 0.3949, 0.7697], ["O", 0.1262, 0.4723, 0.7141], ["Ta", 0.6575, 0.8343, 0.8216], ["O", 0.0821, 0.4289, 0.8138], ["O", 0.1712, 0.1242, 0.799], ["Ho", 0.5011, 0.9632, 0.8649], ["O", 0.6899, 0.8372, 0.6408], ["O", 0.8236, 0.2115, 0.7875], ["O", 0.8742, 0.2786, 0.9207], ["O", 0.0284, 0.6388, 0.7674], ["Ho", 0.9868, 0.1631, 0.9337], ["O", 0.9904, 0.4619, 0.637], ["O", 0.004, 0.0067, 0.961], ["Ho", 0.0046, 0.8431, 0.934], ["O", 0.3345, 0.5328, 0.8491], ["O", 0.036, 0.9391, 0.6963], ["Ta", 0.3046, 0.1222, 0.8253]]}, "definitions": "The barrier for holes is the channel's valence edge less the insulator's, and that for electrons is the insulator's conduction edge less the channel's. By our own rule, the glass's valence edge passes over one filled level for every 20 anions, which in oxides usually puts it 0.2 to 0.7 eV under the highest, and with nitrogen can put it further. Its conduction edge passes over up to as many empty levels that are spread over fewer than ten atoms.", "notes_on_the_results": {"known_limit": "Against 12 measured cases on GaN and SiC, ten of this method's conduction edges were within about 0.8 eV, as often high as low. MgO's was about 3 eV too low, and that of an oxide of Al and Ti 1.5 eV too high. So a change in the barrier for electrons between insulators was no better than predicting none. Where our DFT code holds a lanthanide's 4f shell in the core, it uses pslibrary's PAW files with an added f projector. That projector was set by agreement with VASP, so a repeat in VASP isn't wholly independent. "}, "run_times": ["r²SCAN and HSE06 on the channel's crystal in our DFT code (4 atoms): 11 s on 16 vCPUs (Intel Xeon).", "melt, quench and vibrations of the glass with PET-MAD, 6 runs (97 atoms): 1,754 to 2,064 s each on 4 vCPUs (AMD EPYC).", "r²SCAN relaxation of the glass in our DFT code, 6 runs (97 atoms): 87 to 272 s each on 16 vCPUs (AMD EPYC).", "levels of the glass in our DFT code, once with HSE06 and twice with dielectric-dependent PBE0, 6 runs (97 atoms): 202 to 281 s each on 16 vCPUs (AMD EPYC).", "melt and quench of the insulator on the channel with PET-MAD, 10 runs (285 atoms): 1,147 to 1,678 s each on 16 vCPUs (AMD EPYC).", "r²SCAN relaxation of the stack in our DFT code, 10 runs (375 atoms): 529 to 1,719 s each on 16 vCPUs (AMD EPYC, Intel Xeon)."]}